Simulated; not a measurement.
{"material": "amorphous B₅₃C₂₆H₁₆Si₅ at 2.004 g/cm³", "family": "covalent amorphous films", "design": {"base": "B", "second": "H", "second_percent": 16, "third": "Si", "third_percent": 5, "fourth": "C", "fourth_percent": 26, "packing": 81}, "nominal_atomic_percent": {"B": 53.0, "C": 26.0, "H": 16.0, "Si": 5.0}, "method": "One cell of this glass, which learned potentials quenched from the melt and DFT then relaxed. One cell's values scatter about the glass's. Springs hindered gas molecules from forming while it was hot, and where there is Si they also hinder any O from bonding to C or H. The density is an input. So fast a quench leaves far more dangling bonds than a real film has, and the composition may really crystallise or unmix. VASP then calculated the cells in r²SCAN+rVV10 at one k-point, without spin. A learned potential proposes how the ions follow a strain or a field, and directions in which it slides are pinned. That can leave one cell's modulus a fifth too high. The moduli are Voigt's averages, an upper bound. Neighbours are counted within 0.4 Å of the sum of their covalent radii but not across four-membered rings, and their means are over the atoms other than hydrogen. The mean bond length averages each kind of bond's median, and leaves out bonds to hydrogen. The formation energy is from the elements' crystals and molecules, with no correction. The electrons' responses are plain r²SCAN's. The spectrum is of independent electrons on a finer mesh, with the empty bands raised by HSE06's shift. The index is at 633 nm, from ε∞ in a finite field, with that spectrum's dispersion.", "check_against_measurements": {"summary": "Against measurements on deposited films, at their measured densities, this method's mean error, and its root-mean-square error in a change, were: Young's modulus 15% high and 31% (9 cases, and 4 with no value); index 31% high and 76% (10 cases, and 7 with no value); dielectric constant κ 4% low and 23% (13 cases, and 1 with no value). Over amorphous materials of all sorts, they were 1% high and 2% for 50 bond lengths, and 1% high and 13% for 53 coordination numbers. The index did no better than predicting no change. No formation energy or thermal conductivity was compared.", "properties": {"Young's modulus": {"bar": "missed, with an error in a change of 31%, against a bar of 22% and 143% for predicting no change", "least_change_taken_as_resolved": "37%"}, "dielectric constant κ": {"bar": "missed, with an error in a change of 23%, against a bar of 15% and 40% for predicting no change", "least_change_taken_as_resolved": "27%"}, "mean bond length": {"bar": "missed, with an error in a change of 2.7% among films, against a bar of 2% and 22% for predicting no change", "least_change_taken_as_resolved": "4%"}, "mean coordination number": {"bar": "missed, with an error in a change of 13% (15% among films), against a bar of 10% and 69% for predicting no change", "least_change_taken_as_resolved": "17%"}}, "failed": {"refractive index": "an error in a change of 76%, against a bar of 3.5% and 18% for predicting no change"}}, "atoms_in_the_cell": {"B": 60, "C": 30, "H": 18, "Si": 6}, "density_g_per_cm3": 2.004, "youngs_modulus_gpa": 182.593, "mean_coordination": 4.625, "mean_bond_length_angstrom": 1.76, "formation_energy_ev_per_atom": 0.254, "pressure_gpa": -2.844, "bulk_modulus_gpa": 105.039, "shear_modulus_gpa": 75.434, "hse06_gap_between_levels_at_gamma_ev": 0.585, "failures": ["It gave no response to a field. Its ε∞ was very uneven or far too large, as a level in the gap can make it, and is left out."], "structure_from_the_learned_potential": {"cubic_cell_side_angstrom": 9.969, "positions_angstrom": {"B": [[3.378, 1.805, 1.57], [1.416, 4.15, 5.182], [0.855, 6.138, 3.272], [5.791, 9.712, 2.33], [5.558, 5.064, 8.187], [5.06, 4.682, 4.708], [9.71, 9.519, 2.104], [4.583, 5.984, 2.18], [6.646, 5.32, 4.294], [6.44, 7.412, 5.675], [5.772, 2.857, 2.419], [1.922, 8.712, 3.218], [0.797, 4.393, 3.549], [5.058, 1.249, 2.03], [0.269, 8.101, 1.046], [7.444, 3.614, 2.405], [3.126, 7.152, 1.469], [5.344, 5.077, 0.999], [4.141, 0.979, 0.267], [0.371, 5.074, 6.332], [5.166, 6.278, 3.809], [8.761, 8.051, 2.914], [8.12, 9.843, 3.122], [4.364, 0.665, 4.978], [7.008, 8.677, 2.407], [4.552, 3.393, 3.594], [2.672, 1.519, 4.917], [0.623, 2.316, 5.163], [6.93, 9.845, 5.595], [9.539, 6.981, 4.187], [1.8, 8.15, 0.412], [4.612, 6.81, 6.287], [1.788, 3.885, 1.403], [3.801, 5.038, 3.516], [6.607, 6.161, 2.659], [4.07, 6.261, 0.429], [6.31, 4.628, 9.654], [4.353, 6.445, 8.763], [2.87, 9.829, 5.571], [4.94, 8.646, 8.458], [4.093, 8.783, 4.56], [6.328, 5.486, 6.747], [3.841, 1.798, 3.557], [6.469, 3.58, 0.972], [9.162, 5.349, 3.711], [8.838, 5.858, 5.429], [1.549, 7.315, 2.178], [5.904, 2.169, 0.079], [2.213, 5.268, 4.099], [4.692, 0.151, 3.419], [4.292, 4.091, 2.04], [8.183, 1.233, 0.49], [5.763, 0.042, 0.653], [1.18, 9.686, 0.956], [6.541, 0.474, 8.293], [9.605, 4.171, 4.941], [6.247, 3.423, 4.13], [3.475, 8.471, 0.47], [4.467, 4.814, 9.401], [7.113, 5.587, 8.424]], "C": [[4.51, 2.234, 9.256], [7.252, 6.002, 5.591], [1.952, 2.684, 5.74], [8.669, 0.815, 1.957], [0.245, 9.475, 7.508], [6.709, 2.207, 5.02], [2.481, 8.595, 4.631], [6.803, 0.878, 9.793], [7.507, 7.332, 2.06], [6.515, 8.922, 7.909], [5.835, 1.104, 5.695], [8.153, 0.284, 4.732], [5.75, 1.329, 7.234], [5.013, 7.49, 4.889], [3.632, 3.428, 9.59], [7.679, 4.997, 3.089], [3.206, 3.34, 1.097], [0.573, 4.529, 7.801], [4.768, 2.079, 7.815], [4.356, 7.434, 7.681], [9.193, 2.583, 4.705], [6.775, 8.64, 6.528], [9.08, 2.192, 9.571], [4.803, 5.173, 6.235], [4.503, 9.391, 9.829], [8.024, 1.757, 4.907], [0.141, 6.684, 6.159], [0.879, 3.193, 2.443], [0.68, 7.221, 9.623], [1.293, 9.911, 2.5]], "H": [[9.878, 4.933, 8.561], [9.29, 0.081, 7.581], [3.973, 4.686, 6.739], [4.071, 2.594, 7.158], [9.086, 9.843, 5.116], [0.974, 9.904, 8.191], [8.112, 4.99, 8.19], [1.124, 0.584, 0.15], [9.756, 2.862, 0.13], [0.637, 9.592, 6.5], [1.593, 4.794, 8.11], [2.744, 3.391, 8.947], [9.723, 1.57, 8.946], [0.496, 3.448, 7.86], [7.727, 7.079, 1.021], [2.033, 2.647, 6.826], [8.468, 2.784, 8.891], [2.78, 9.72, 6.751]], "Si": [[7.647, 7.514, 8.404], [1.581, 5.901, 0.689], [1.636, 6.982, 5.012], [9.084, 2.502, 2.646], [9.906, 7.672, 7.871], [1.858, 1.602, 2.965]]}}, "structure_relaxed_by_dft": {"cubic_cell_side_angstrom": 9.969, "positions_angstrom": {"B": [[3.295, 1.847, 1.446], [1.426, 4.119, 5.168], [0.837, 6.126, 3.25], [5.763, 9.689, 2.339], [5.647, 5.159, 8.221], [5.057, 4.674, 4.687], [9.705, 9.491, 2.082], [4.559, 5.923, 2.176], [6.626, 5.374, 4.257], [6.382, 7.449, 5.654], [5.729, 2.925, 2.277], [1.884, 8.724, 3.272], [0.799, 4.382, 3.552], [5.036, 1.207, 2.183], [0.219, 8.139, 1.028], [7.492, 3.614, 2.292], [3.064, 7.063, 1.368], [5.467, 5.156, 1.047], [3.968, 0.997, 0.128], [0.328, 5.048, 6.35], [5.108, 6.283, 3.817], [8.692, 8.015, 2.884], [8.142, 9.818, 3.166], [4.433, 0.631, 5.093], [7.004, 8.669, 2.473], [4.592, 3.376, 3.559], [2.793, 1.539, 4.869], [0.543, 2.415, 5.188], [7.002, 9.811, 5.659], [9.473, 6.969, 4.097], [1.763, 8.08, 0.447], [4.528, 6.77, 6.28], [1.762, 3.888, 1.369], [3.796, 5.03, 3.523], [6.494, 6.122, 2.553], [4.15, 6.304, 0.451], [6.406, 4.733, 9.653], [4.343, 6.411, 8.764], [3.009, 9.788, 5.682], [4.836, 8.65, 8.444], [4.137, 8.837, 4.624], [6.332, 5.486, 6.708], [3.946, 1.743, 3.575], [6.536, 3.538, 0.866], [9.144, 5.31, 3.735], [8.824, 5.926, 5.442], [1.636, 7.365, 2.226], [5.84, 2.126, 0.145], [2.212, 5.266, 4.144], [4.705, 0.144, 3.46], [4.267, 4.105, 2.035], [8.149, 1.148, 0.514], [5.685, 0.001, 0.681], [1.178, 9.655, 0.987], [6.48, 0.52, 8.343], [9.61, 4.14, 4.934], [6.306, 3.444, 4.131], [3.384, 8.475, 0.431], [4.595, 4.835, 9.404], [7.194, 5.696, 8.342]], "C": [[4.488, 2.281, 9.22], [7.222, 6.065, 5.548], [1.93, 2.586, 5.705], [8.639, 0.788, 1.986], [0.402, 9.477, 7.547], [6.758, 2.199, 5.015], [2.448, 8.702, 4.696], [6.747, 0.823, 9.871], [7.459, 7.297, 2.045], [6.305, 9.017, 7.941], [5.901, 1.078, 5.737], [8.204, 0.247, 4.765], [5.814, 1.408, 7.246], [4.957, 7.478, 4.904], [3.675, 3.529, 9.55], [7.653, 4.882, 3.146], [3.197, 3.395, 1.032], [0.579, 4.48, 7.809], [4.789, 2.121, 7.783], [4.277, 7.412, 7.68], [9.181, 2.562, 4.598], [6.849, 8.595, 6.597], [9.044, 2.08, 9.566], [4.818, 5.139, 6.227], [4.395, 9.438, 9.836], [8.033, 1.731, 4.892], [0.155, 6.666, 6.234], [0.912, 3.187, 2.453], [0.558, 7.187, 9.699], [1.244, 9.903, 2.55]], "H": [[9.895, 4.882, 8.583], [9.476, 0.121, 7.688], [4.071, 4.58, 6.79], [4.038, 2.542, 7.111], [9.158, 9.822, 5.139], [1.206, 9.872, 8.168], [8.167, 5.068, 8.055], [1.139, 0.563, 0.186], [9.647, 2.83, 0.121], [0.704, 9.575, 6.505], [1.603, 4.775, 8.082], [2.823, 3.575, 8.861], [9.773, 1.476, 9.021], [0.521, 3.392, 7.87], [7.583, 7.233, 0.955], [2.056, 2.568, 6.789], [8.439, 2.609, 8.821], [2.9, 9.752, 6.866]], "Si": [[7.631, 7.661, 8.075], [1.356, 5.89, 0.823], [1.61, 7.019, 5.055], [9.129, 2.479, 2.625], [9.909, 7.703, 7.931], [1.926, 1.596, 2.871]]}}, "run_times": ["melt and quenches on learned NEPs in LAMMPS, and an anneal on PET-MAD-S 1.6, 6 runs (113 to 115 atoms): 3,636 to 8,027 s each on 4 vCPUs (AMD EPYC, Intel Xeon).", "r²SCAN+rVV10 relaxation in VASP, 6 runs (113 to 115 atoms): 385 to 810 s each on 16 vCPUs (AMD EPYC, Intel Xeon).", "r²SCAN response to a field in VASP, 3 runs (113 to 114 atoms): 1,117 to 1,784 s each on 16 vCPUs (AMD EPYC, Intel Xeon).", "r²SCAN+rVV10 force constants in VASP, 3 runs (113 to 114 atoms): 386 to 520 s each on 16 vCPUs (AMD EPYC, Intel Xeon).", "r²SCAN+rVV10 elastic constants in VASP, 6 runs (113 to 115 atoms): 478 to 1,026 s each on 16 vCPUs (AMD EPYC, Intel Xeon).", "HSE06 levels in VASP, 4 runs (113 to 114 atoms): 61 to 90 s each on 16 vCPUs (AMD EPYC, Intel Xeon).", "r²SCAN optical spectrum in VASP, 4 runs (113 to 114 atoms): 138 to 360 s each on 16 vCPUs (AMD EPYC).", "r²SCAN response to a field in VASP, with no result: 54 s on 16 vCPUs (AMD EPYC)."]}